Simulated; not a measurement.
{"formula": "Rh2CuGa", "space_group": "Fm-3m", "property": "relaxed structure and formation energy", "method": {"name": "r²SCAN", "program": "dft", "known_error": "On alloys and other crystals with few anions or none in our tests, it missed measured formation enthalpies by 0.05 eV per atom and volumes by 1.5% on average. Its competing phases and elements may have used any of our builds. Put on one zero, their energies agreed within 0.13 meV per atom in nine of ten, but about one magnetic run in fifty ended in another state."}, "notes": ["A learned potential took the relaxation's first steps, and DFT finished it. No distortion of lower symmetry was looked for, except any that an order of spins or orbitals brings, so the crystal may be unstable against one.", "The hull is built from a list of measured and predicted phases of these elements, in the same method. Most of those were relaxed by a learned potential and then loosely by DFT, which in a few left the potential's cell as it was.", "In our tests the cohesive energies of 22 transition metals missed by 0.4 eV per atom on average, and a compound carries its elements' errors in proportion.", "The states at the Fermi level are averaged over about 0.1 eV.", "The formation energy is relative to fcc Rh, fcc Cu and α-Ga.", "Our list of phases has no other structure of this formula, so none was compared.", "The relaxed crystal is itself among the listed phases, one from the Materials Project."], "values": {"formation_energy_eV_per_atom": -0.405, "energy_above_hull_meV_per_atom": 18, "cohesive_energy_eV_per_atom": 4.81, "band_gap_eV": 0.0, "states_at_fermi_level_per_eV_per_atom": 0.8, "unenhanced_sommerfeld_coefficient_mJ_per_K2_per_mol_of_atoms": 1.89, "density_g_per_cm3": 10.77, "volume_Å3_per_atom": 13.07, "magnetic_order": "none", "dimensions_of_bonding": 3, "is_polar": false, "nearest_neighbours_Å": {"Rh–Cu": 2.57, "Rh–Ga": 2.57}, "neighbours": {"Rh": "4 Ga at 2.57 Å, 4 Cu at 2.57 Å and 6 Rh at 2.97 Å", "Cu": "8 Rh at 2.57 Å and 6 Ga at 2.97 Å", "Ga": "8 Rh at 2.57 Å and 6 Cu at 2.97 Å"}, "lowest_mixture_of_other_formulas": [{"formula": "Rh3CuGa2", "space_group": "P-3m1", "share_of_atoms": 0.75, "formation_energy_eV_per_atom": -0.564, "structure_is_by_analogy": true}, {"formula": "Cu", "share_of_atoms": 0.125}, {"formula": "Rh", "share_of_atoms": 0.125}], "energy_above_that_mixture_meV_per_atom": 18}, "structure": {"cell": {"a": 5.936}, "sites": [["Rh", "8c", 0.25, 0.25, 0.25], ["Cu", "4a", 0, 0, 0], ["Ga", "4b", 0.5, 0.5, 0.5]], "relaxed_in": "r²SCAN", "before_relaxation": {"source": "a calculated one from the Materials Project", "space_group": "Fm-3m", "cell": {"a": 5.941}, "sites": [["Rh", "8c", 0.25, 0.25, 0.25], ["Cu", "4a", 0, 0, 0], ["Ga", "4b", 0.5, 0.5, 0.5]]}}, "notes_on_the_results": {"notes": ["No lower state came from starting with parallel or opposed spins."]}, "run_times": {"relaxation_and_ground_state": ["The learned potential PET-MAD, first guess at the structure, which DFT may not use (4 atoms): 7 s on 4 vCPUs (AMD EPYC).", "r²SCAN single point, 11 runs: from 4 s (4 atoms, 9×9×9 k-mesh, light settings) to 15 s (8 atoms, 432 k-points, spin-polarised, light settings) on 4 vCPUs (AMD EPYC), summing to 91 s.", "r²SCAN relaxation, 2 runs (4 atoms, 4 steps): 7 s (9×9×9 k-mesh) and 13 s (16×16×16 k-mesh) on 4 vCPUs (AMD EPYC).", "r²SCAN single point with band energies (4 atoms, 1,024 k-points, bands at 145 k-points): 8 s on 4 vCPUs (AMD EPYC).", "Together these used 8.4 vCPU-minutes."]}}